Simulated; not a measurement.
{"formula": "Ag6Mo10O33", "space_group": "P-1", "property": "relaxed structure and ground state", "method": {"name": "r²SCAN", "program": "dft", "in_general": "The crystal is relaxed with density functional theory in a plane-wave PAW code, using r²SCAN, a meta-GGA functional, with spin. DFT starts from a learned potential's guess (PET-MAD or PET-OMat) where that lies near the starting structure, and from the starting structure too where the guess goes far. A few collinear magnetic orders are tried wherever a moment survives, and the relaxation keeps the starting symmetry unless such an order lowers it. All this is at 0 K, for perfectly ordered crystals, without zero-point energy, spin–orbit coupling, a Hubbard U or long-range dispersion forces."}, "values": {"volume_Å3_per_atom": 13.31, "density_g_per_cm3": 5.44, "formation_energy_eV_per_atom": -1.739, "cohesive_energy_eV_per_atom": 5.15, "band_gap_eV": 2.03, "least_direct_gap_eV": 2.06, "magnetic_order": "none"}, "structure": {"cell": {"a": 7.527, "b": 8.18, "c": 11.269, "alpha": 83.68, "beta": 77.36, "gamma": 74.75}, "sites": [["Ag", "2i", 0.1606, 0.478, 0.2098], ["Ag", "2i", 0.347, 0.0146, 0.2474], ["Ag", "2i", 0.494, 0.4472, 0.7621], ["Mo", "2i", 0.0678, 0.7647, 0.5074], ["Mo", "2i", 0.1505, 0.2041, 0.97], ["Mo", "2i", 0.182, -0.0007, 0.6842], ["Mo", "2i", 0.2904, 0.797, 0.9836], ["Mo", "2i", 0.4348, 0.2281, 0.4922], ["O", "1a", 0, 0, 0], ["O", "2i", 0.0302, 0.0115, 0.3764], ["O", "2i", 0.0373, 0.6201, 0.6264], ["O", "2i", 0.0993, 0.1713, 0.7742], ["O", "2i", 0.1054, 0.6686, 0.0218], ["O", "2i", 0.1787, 0.2122, 0.1181], ["O", "2i", 0.1778, 0.6512, 0.3814], ["O", "2i", 0.1864, 0.1756, 0.5188], ["O", "2i", 0.215, 0.8273, 0.7879], ["O", "2i", 0.2574, 0.3539, 0.8887], ["O", "2i", 0.2937, 0.8242, 0.5303], ["O", "2i", 0.327, 0.8006, 0.1301], ["O", "2i", 0.3484, 0.0065, 0.9208], ["O", "2i", 0.3915, 0.3826, 0.5917], ["O", "2i", 0.4049, 0.3306, 0.3531], ["O", "2i", 0.4432, 0.0148, 0.6216], ["O", "2i", 0.4839, 0.6509, 0.9147]], "relaxed_in": "r²SCAN", "starting_structure": "a calculated one from the Materials Project", "before_relaxation": {"space_group": "P-1", "cell": {"a": 7.667, "b": 8.442, "c": 11.47, "alpha": 82.43, "beta": 77.37, "gamma": 73.87}, "sites": [["Ag", "2i", 0.1618, 0.478, 0.2111], ["Ag", "2i", 0.3465, 0.0054, 0.2482], ["Ag", "2i", 0.4448, 0.4763, 0.7622], ["Mo", "2i", 0.0717, 0.7691, 0.51], ["Mo", "2i", 0.144, 0.1979, 0.9696], ["Mo", "2i", 0.1835, 0.0003, 0.6818], ["Mo", "2i", 0.2967, 0.7968, 0.9849], ["Mo", "2i", 0.4312, 0.2256, 0.4888], ["O", "1a", 0, 0, 0], ["O", "2i", 0.0312, 0.0079, 0.3786], ["O", "2i", 0.0375, 0.6272, 0.6323], ["O", "2i", 0.0976, 0.1676, 0.7729], ["O", "2i", 0.1128, 0.6703, 0.0242], ["O", "2i", 0.1725, 0.203, 0.1175], ["O", "2i", 0.1845, 0.6534, 0.3881], ["O", "2i", 0.1849, 0.1757, 0.5182], ["O", "2i", 0.2192, 0.8287, 0.7875], ["O", "2i", 0.2456, 0.3508, 0.8883], ["O", "2i", 0.2958, 0.826, 0.5342], ["O", "2i", 0.337, 0.7961, 0.1305], ["O", "2i", 0.3489, 0.0055, 0.9206], ["O", "2i", 0.39, 0.3751, 0.5887], ["O", "2i", 0.4022, 0.3348, 0.3491], ["O", "2i", 0.4461, 0.0126, 0.6207], ["O", "2i", 0.4904, 0.6521, 0.9153]]}}, "notes_on_the_results": {"notes": ["Relaxed Ag₆Mo₁₀O₃₃: space group P-1, 49 atoms in the primitive cell, 13.31 Å³ per atom, 5.44 g/cm³", "Neighbours: Ag1 has 6 O at 2.32 to 2.73 Å and 1 Ag at 2.91 Å [1 more O at 3.02 Å]. Ag2 has 5 O at 2.34 to 2.62 Å [1 more O at 3.13 Å]. Ag3 has 6 O at 2.27 to 2.62 Å and 1 Ag at 2.91 Å [distorted AgO₆ trigonal prism]. Mo1 has 6 O (2 at 1.71, 2 at 1.93 to 1.96 and 2 at 2.24 to 2.36 Å, the nearest two 107° apart) [MoO₆ octahedron, uneven bonds, angles 72 to 107°]. Mo2 and Mo3 have 6 O (4 at 1.71 to 1.97 and 2 at 2.21 to 2.38 Å) [MoO₆ octahedron, uneven bonds, angles 72 to 105°]. Mo4 has 6 O (4 at 1.72 to 1.91 and 2 at 2.36 to 2.37 Å) [MoO₆ octahedron, uneven bonds, angles 74 to 104°]. Mo5 has 6 O (2 at 1.70 to 1.73 and 4 at 1.94 to 2.35 Å, the nearest two 106° apart) [MoO₆ octahedron, uneven bonds, angles 72 to 106°]. O1 has 4 Mo (2 at 2.21 and 2 at 2.36 Å). O2 has 3 Mo (1 at 1.90, 1 at 2.24 and 1 at 2.36 Å) and 1 Ag at 2.51 Å. O3, O10 and O14 have 1 Mo at 1.70 to 1.71 Å and 1 Ag at 2.27 to 2.38 Å (Mo–O–Ag 141 to 155°). O4 and O9 have 2 Mo (1 at 1.72 to 1.73 and 1 at 2.37 to 2.38 Å) (130 to 132° apart). O5 and O13 have 2 Mo at 1.90 to 1.93 Å (114 to 116° apart) and 1 Ag at 2.53 to 2.62 Å. O6, O7, O12 and O17 have 1 Mo at 1.71 to 1.74 Å and 2 Ag at 2.36 to 2.73 Å. O8 and O11 have 3 Mo (2 at 1.93 to 1.98 and 1 at 2.23 to 2.25 Å, the nearest two 149° apart). O15 has 1 Mo at 1.73 Å and 2 Ag at 2.31 and 2.67 Å. O16 has 3 Mo (1 at 1.97, 1 at 2.14 and 1 at 2.35 Å) and 1 Ag at 2.34 Å. The shortest Mo–Mo distance is 3.21 Å and Ag–Mo 3.61 Å.", "DFT ends in this structure both from the starting structure and from a learned potential's guess.", "Formation energy: −1.739 eV per atom, from fcc Ag (space group Fm-3m), bcc Mo (space group Im-3m) and O₂ molecules.", "Magnetism: no moments survive from a start with parallel spins.", "Band gap (r²SCAN): 2.03 eV, indirect, from the zone-boundary point k = (0, 0.5, 0.5) to a point near k = (0.44, −0.2, 0.09). The least direct gap is 2.06 eV, at the zone-boundary point k = (0.5, 0, 0.5). Here k is in the reciprocal axes of the conventional cell."]}, "run_times": {"this_calculation": ["The learned potential PET-MAD, first guess at the structure, which DFT may not use (49 atoms): 22 s on 4 vCPUs (AMD EPYC).", "r²SCAN single point, 3 runs (49 atoms): from 22 s to 29 s (both of those: 18 k-points, spin-polarised) on 16 vCPUs (AMD EPYC), summing to 74 s.", "r²SCAN relaxation, 2 runs (49 atoms, 8 steps): 23 s (12 k-points) and 37 s (18 k-points) on 16 vCPUs.", "r²SCAN single point with band energies, 3 runs (49 atoms, 18 k-points): from 14 s (bands at 15 k-points) to 54 s (bands at 96 k-points) on 16 vCPUs (AMD EPYC), summing to 95 s.", "Together these used 63 vCPU-minutes."]}}